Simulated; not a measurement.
{"series": "On HfF₄(100) with one added HfF₄ unit, a compound of Al hands one CH₃ to one Hf atom, and leaves with one of the surface's halogen atoms", "what_changes": "the ligands that stay", "about": "These values are gathered from the members' own records, and the series may have further members that aren't given here. A pair of members is compared in the methods that have both. The methods disagree on it if two put it in opposite orders, each by more than any stated margin, and it's otherwise too close to tell if one is within that margin. Signs are counted likewise. A percentage is null where the mean size is within the margin. Agreement between methods doesn't show that they're right.", "quantities": [{"quantity": "the largest rise on the whole way from the reactants to the products, any desorption included, in eV", "methods_and_checks": ["A model of a step in thermal atomic layer etching. Materials and reagents are varied systematically, so this pair needn't be a known or workable etch. A star marks what is bound to the surface. Each gas is the one written molecule, though some would condense or form dimers, as those of Al and Ga do strongly. Plane-wave PAW DFT on slabs in the DFT code, with no zero-point terms. A learned potential proposed the structures, r²SCAN+rVV10 converged them, and any other method is a single point on those. This sort missed our check against the temperatures at which chlorosilanes begin to exchange Cl for F on fluoride powders, which tests only an order. Over 14 cases, the path's highest point over the free reagent in r²SCAN+rVV10 put 16 of 22 like pairs (73%) in the measured order, where the mark was 75% and chance gives 50%. No other reagent or sort of surface was tested. Si(CH₃)₄, which doesn't react, lay above SiCl₄ on 5 of the 5 fluorides that have both values, where the mark was 5 of 6. No single step's measured barrier was found. RPBE has no dispersion term, so can put a state that dispersion binds, as it does a large adsorbed molecule, far too high. The methods' agreement is therefore also counted without it. A search with twice the effort and another seed led DFT to a highest saddle or a product over 0.1 eV lower in 8 of 28 repeated cases (by up to 1.19 eV), and to another sort of outcome in 3. On bare oxides alone, it found a lower one in 4 of 7. "], "members": [{"member": "Al(CH₃)₃", "note": "F* + Al(CH₃)₃ → CH₃* + AlF(CH₃)₂. Al goes to a terminal F of the same Hf atom. The Al–F bond is already made at the path's start, and its forming may have a barrier. In r²SCAN+rVV10 this path's own products lie 1.4 eV above the saddle. Its starting surface lies 0.1 eV above its lowest form. In r²SCAN+rVV10 it is the leaving molecule's desorption (with any later settling of the surface), after the exchange, from the most strongly bound state that was found, into which no path was calculated. Along the path alone it's 2.17 eV. ", "r²SCAN+rVV10": 2.6, "HSE06-D3(BJ)": 2.46, "rev-vdW-DF2": 2.12, "RPBE": 1.09, "ωB97M-V": 2.56}, {"member": "AlCl(CH₃)₂", "note": "F* + AlCl(CH₃)₂ → CH₃* + AlFCl(CH₃). Al goes to a bridging F of the same Hf atom. In r²SCAN+rVV10 this path's own products lie 1.3 eV above the saddle. No path was converged up to one of its minima, so a higher saddle may lie there. Its starting surface lies 0.1 eV above its lowest form. In r²SCAN+rVV10 it is the leaving molecule's desorption (with any later settling of the surface), after the exchange, from the most strongly bound state that was found, into which no path was calculated. Along the path alone it's 2.31 eV. Its own record lists a doubt. ", "r²SCAN+rVV10": 2.78, "HSE06-D3(BJ)": 2.55, "rev-vdW-DF2": 2.19, "RPBE": 0.73, "ωB97M-V": 2.76}], "agreement": {"margin": 0.03, "all methods but RPBE": {"on_each_member's_sign": {"agree": 2, "disagree": 0}, "on_each_pair's_order": {"agree": 1, "disagree": 0}}, "all methods": {"on_each_member's_sign": {"agree": 2, "disagree": 0}, "on_each_pair's_order": {"agree": 0, "disagree": 1}}, "HSE06-D3(BJ) against r²SCAN+rVV10": {"on_each_member's_sign": {"agree": 2, "disagree": 0}, "on_each_pair's_order": {"agree": 1, "disagree": 0}, "mean_difference": -0.185, "mean_absolute_difference_as_percent_of_the_mean_size": 6.9, "mean_absolute_difference_in_changes_between_members_as_percent_of_their_mean_size": 50.0}, "rev-vdW-DF2 against r²SCAN+rVV10": {"on_each_member's_sign": {"agree": 2, "disagree": 0}, "on_each_pair's_order": {"agree": 1, "disagree": 0}, "mean_difference": -0.535, "mean_absolute_difference_as_percent_of_the_mean_size": 19.9, "mean_absolute_difference_in_changes_between_members_as_percent_of_their_mean_size": 61.1}, "ωB97M-V against r²SCAN+rVV10": {"on_each_member's_sign": {"agree": 2, "disagree": 0}, "on_each_pair's_order": {"agree": 1, "disagree": 0}, "mean_difference": -0.03, "mean_absolute_difference_as_percent_of_the_mean_size": 1.1, "mean_absolute_difference_in_changes_between_members_as_percent_of_their_mean_size": 11.1}, "RPBE against r²SCAN+rVV10": {"on_each_member's_sign": {"agree": 2, "disagree": 0}, "on_each_pair's_order": {"agree": 0, "disagree": 1}, "mean_difference": -1.78, "mean_absolute_difference_as_percent_of_the_mean_size": 66.2, "mean_absolute_difference_in_changes_between_members_as_percent_of_their_mean_size": 300.0}}}, {"quantity": "the saddle's energy from the gas, in eV", "methods_and_checks": ["A model of a step in thermal atomic layer etching. Materials and reagents are varied systematically, so this pair needn't be a known or workable etch. A star marks what is bound to the surface. Each gas is the one written molecule, though some would condense or form dimers, as those of Al and Ga do strongly. Plane-wave PAW DFT on slabs in the DFT code, with no zero-point terms. A learned potential proposed the structures, r²SCAN+rVV10 converged them, and any other method is a single point on those. This sort missed our check against the temperatures at which chlorosilanes begin to exchange Cl for F on fluoride powders, which tests only an order. Over 14 cases, the path's highest point over the free reagent in r²SCAN+rVV10 put 16 of 22 like pairs (73%) in the measured order, where the mark was 75% and chance gives 50%. No other reagent or sort of surface was tested. Si(CH₃)₄, which doesn't react, lay above SiCl₄ on 5 of the 5 fluorides that have both values, where the mark was 5 of 6. No single step's measured barrier was found. RPBE has no dispersion term, so can put a state that dispersion binds, as it does a large adsorbed molecule, far too high. The methods' agreement is therefore also counted without it. A search with twice the effort and another seed led DFT to a highest saddle or a product over 0.1 eV lower in 8 of 28 repeated cases (by up to 1.19 eV), and to another sort of outcome in 3. On bare oxides alone, it found a lower one in 4 of 7. "], "members": [{"member": "Al(CH₃)₃", "note": "F* + Al(CH₃)₃ → CH₃* + AlF(CH₃)₂. Al goes to a terminal F of the same Hf atom. The Al–F bond is already made at the path's start, and its forming may have a barrier. In r²SCAN+rVV10 this path's own products lie 1.4 eV above the saddle. Its starting surface lies 0.1 eV above its lowest form.", "r²SCAN+rVV10": -1.17, "HSE06-D3(BJ)": -1.14, "rev-vdW-DF2": -0.93, "RPBE": -0.18, "ωB97M-V": -1.18}, {"member": "AlCl(CH₃)₂", "note": "F* + AlCl(CH₃)₂ → CH₃* + AlFCl(CH₃). Al goes to a bridging F of the same Hf atom. In r²SCAN+rVV10 this path's own products lie 1.3 eV above the saddle. No path was converged up to one of its minima, so a higher saddle may lie there. Its starting surface lies 0.1 eV above its lowest form. Its own record lists a doubt.", "r²SCAN+rVV10": -0.92, "HSE06-D3(BJ)": -0.76, "rev-vdW-DF2": -0.54, "RPBE": 0.6, "ωB97M-V": -0.83}], "agreement": {"margin": 0.03, "all methods but RPBE": {"on_each_member's_sign": {"agree": 2, "disagree": 0}, "on_each_pair's_order": {"agree": 1, "disagree": 0}}, "all methods": {"on_each_member's_sign": {"agree": 1, "disagree": 1}, "on_each_pair's_order": {"agree": 1, "disagree": 0}}, "HSE06-D3(BJ) against r²SCAN+rVV10": {"on_each_member's_sign": {"agree": 2, "disagree": 0}, "on_each_pair's_order": {"agree": 1, "disagree": 0}, "mean_difference": 0.095, "mean_absolute_difference_as_percent_of_the_mean_size": 9.1, "mean_absolute_difference_in_changes_between_members_as_percent_of_their_mean_size": 52.0}, "rev-vdW-DF2 against r²SCAN+rVV10": {"on_each_member's_sign": {"agree": 2, "disagree": 0}, "on_each_pair's_order": {"agree": 1, "disagree": 0}, "mean_difference": 0.31, "mean_absolute_difference_as_percent_of_the_mean_size": 29.7, "mean_absolute_difference_in_changes_between_members_as_percent_of_their_mean_size": 56.0}, "ωB97M-V against r²SCAN+rVV10": {"on_each_member's_sign": {"agree": 2, "disagree": 0}, "on_each_pair's_order": {"agree": 1, "disagree": 0}, "mean_difference": 0.04, "mean_absolute_difference_as_percent_of_the_mean_size": 4.8, "mean_absolute_difference_in_changes_between_members_as_percent_of_their_mean_size": 40.0}, "RPBE against r²SCAN+rVV10": {"on_each_member's_sign": {"agree": 1, "disagree": 1}, "on_each_pair's_order": {"agree": 1, "disagree": 0}, "mean_difference": 1.25, "mean_absolute_difference_as_percent_of_the_mean_size": 120.1, "mean_absolute_difference_in_changes_between_members_as_percent_of_their_mean_size": 212.0}}}, {"quantity": "the adsorption energy, in eV", "methods_and_checks": ["A model of a step in thermal atomic layer etching. Materials and reagents are varied systematically, so this pair needn't be a known or workable etch. A star marks what is bound to the surface. Each gas is the one written molecule, though some would condense or form dimers, as those of Al and Ga do strongly. Plane-wave PAW DFT on slabs in the DFT code, with no zero-point terms. A learned potential proposed the structures, r²SCAN+rVV10 converged them, and any other method is a single point on those. This sort missed our check against the temperatures at which chlorosilanes begin to exchange Cl for F on fluoride powders, which tests only an order. Over 14 cases, the path's highest point over the free reagent in r²SCAN+rVV10 put 16 of 22 like pairs (73%) in the measured order, where the mark was 75% and chance gives 50%. No other reagent or sort of surface was tested. Si(CH₃)₄, which doesn't react, lay above SiCl₄ on 5 of the 5 fluorides that have both values, where the mark was 5 of 6. No single step's measured barrier was found. RPBE has no dispersion term, so can put a state that dispersion binds, as it does a large adsorbed molecule, far too high. The methods' agreement is therefore also counted without it. A search with twice the effort and another seed led DFT to a highest saddle or a product over 0.1 eV lower in 8 of 28 repeated cases (by up to 1.19 eV), and to another sort of outcome in 3. On bare oxides alone, it found a lower one in 4 of 7. "], "members": [{"member": "Al(CH₃)₃", "note": "F* + Al(CH₃)₃ → CH₃* + AlF(CH₃)₂. The gas is bound as an adduct, by its Al to the surface's F. Its starting surface lies 0.1 eV above its lowest form. ", "r²SCAN+rVV10": -1.46, "HSE06-D3(BJ)": -1.39, "rev-vdW-DF2": -1.15, "RPBE": -0.4, "ωB97M-V": -1.39}, {"member": "AlCl(CH₃)₂", "note": "F* + AlCl(CH₃)₂ → CH₃* + AlFCl(CH₃). The gas is bound as an adduct, by its Al to the surface's F. Its starting surface lies 0.1 eV above its lowest form. Its own record lists a doubt.", "r²SCAN+rVV10": -1.94, "HSE06-D3(BJ)": -1.8, "rev-vdW-DF2": -1.5, "RPBE": -0.13, "ωB97M-V": -1.99}], "agreement": {"margin": 0.03, "all methods but RPBE": {"on_each_member's_sign": {"agree": 2, "disagree": 0}, "on_each_pair's_order": {"agree": 1, "disagree": 0}}, "all methods": {"on_each_member's_sign": {"agree": 2, "disagree": 0}, "on_each_pair's_order": {"agree": 0, "disagree": 1}}, "HSE06-D3(BJ) against r²SCAN+rVV10": {"on_each_member's_sign": {"agree": 2, "disagree": 0}, "on_each_pair's_order": {"agree": 1, "disagree": 0}, "mean_difference": 0.105, "mean_absolute_difference_as_percent_of_the_mean_size": 6.2, "mean_absolute_difference_in_changes_between_members_as_percent_of_their_mean_size": 14.6}, "rev-vdW-DF2 against r²SCAN+rVV10": {"on_each_member's_sign": {"agree": 2, "disagree": 0}, "on_each_pair's_order": {"agree": 1, "disagree": 0}, "mean_difference": 0.375, "mean_absolute_difference_as_percent_of_the_mean_size": 22.1, "mean_absolute_difference_in_changes_between_members_as_percent_of_their_mean_size": 27.1}, "ωB97M-V against r²SCAN+rVV10": {"on_each_member's_sign": {"agree": 2, "disagree": 0}, "on_each_pair's_order": {"agree": 1, "disagree": 0}, "mean_difference": 0.01, "mean_absolute_difference_as_percent_of_the_mean_size": 3.5, "mean_absolute_difference_in_changes_between_members_as_percent_of_their_mean_size": 25.0}, "RPBE against r²SCAN+rVV10": {"on_each_member's_sign": {"agree": 2, "disagree": 0}, "on_each_pair's_order": {"agree": 0, "disagree": 1}, "mean_difference": 1.44, "mean_absolute_difference_as_percent_of_the_mean_size": 84.4, "mean_absolute_difference_in_changes_between_members_as_percent_of_their_mean_size": 156.2}}}, {"quantity": "the reaction energy, in eV", "methods_and_checks": ["A model of a step in thermal atomic layer etching. Materials and reagents are varied systematically, so this pair needn't be a known or workable etch. A star marks what is bound to the surface. Each gas is the one written molecule, though some would condense or form dimers, as those of Al and Ga do strongly. Plane-wave PAW DFT on slabs in the DFT code, with no zero-point terms. A learned potential proposed the structures, r²SCAN+rVV10 converged them, and any other method is a single point on those. This sort missed our check against the temperatures at which chlorosilanes begin to exchange Cl for F on fluoride powders, which tests only an order. Over 14 cases, the path's highest point over the free reagent in r²SCAN+rVV10 put 16 of 22 like pairs (73%) in the measured order, where the mark was 75% and chance gives 50%. No other reagent or sort of surface was tested. Si(CH₃)₄, which doesn't react, lay above SiCl₄ on 5 of the 5 fluorides that have both values, where the mark was 5 of 6. No single step's measured barrier was found. RPBE has no dispersion term, so can put a state that dispersion binds, as it does a large adsorbed molecule, far too high. The methods' agreement is therefore also counted without it. A search with twice the effort and another seed led DFT to a highest saddle or a product over 0.1 eV lower in 8 of 28 repeated cases (by up to 1.19 eV), and to another sort of outcome in 3. On bare oxides alone, it found a lower one in 4 of 7. "], "members": [{"member": "Al(CH₃)₃", "note": "F* + Al(CH₃)₃ → CH₃* + AlF(CH₃)₂. The surfaces before and after are each in the lowest form that was found with the ligand on that atom, and not the path's own. Any moves count from a rebuilt surface, 0.09 eV below the prepared one in r²SCAN+rVV10, in which the Hf atom has 6 F as neighbours. r²SCAN+rVV10 chose those forms, and in rev-vdW-DF2, RPBE and HSE06-D3(BJ) the path's own starting surface is lower.", "r²SCAN+rVV10": 0.3, "rev-vdW-DF2": 0.1, "RPBE": -0.37, "HSE06-D3(BJ)": 0.09, "ωB97M-V": 0.29}, {"member": "AlCl(CH₃)₂", "note": "F* + AlCl(CH₃)₂ → CH₃* + AlFCl(CH₃). The surfaces before and after are each in the lowest form that was found with the ligand on that atom, and not the path's own. Any moves count from a rebuilt surface, 0.09 eV below the prepared one in r²SCAN+rVV10, in which the Hf atom has 6 F as neighbours. r²SCAN+rVV10 chose those forms, and in rev-vdW-DF2, RPBE and HSE06-D3(BJ) the path's own starting surface is lower. Its own record lists a doubt.", "r²SCAN+rVV10": 0.46, "rev-vdW-DF2": 0.26, "RPBE": -0.2, "HSE06-D3(BJ)": 0.25, "ωB97M-V": 0.45}], "agreement": {"margin": 0.03, "all methods but RPBE": {"on_each_member's_sign": {"agree": 2, "disagree": 0}, "on_each_pair's_order": {"agree": 1, "disagree": 0}}, "all methods": {"on_each_member's_sign": {"agree": 0, "disagree": 2}, "on_each_pair's_order": {"agree": 1, "disagree": 0}}, "rev-vdW-DF2 against r²SCAN+rVV10": {"on_each_member's_sign": {"agree": 2, "disagree": 0}, "on_each_pair's_order": {"agree": 1, "disagree": 0}, "mean_difference": -0.2, "mean_absolute_difference_as_percent_of_the_mean_size": 52.6, "mean_absolute_difference_in_changes_between_members_as_percent_of_their_mean_size": 0.0}, "HSE06-D3(BJ) against r²SCAN+rVV10": {"on_each_member's_sign": {"agree": 2, "disagree": 0}, "on_each_pair's_order": {"agree": 1, "disagree": 0}, "mean_difference": -0.21, "mean_absolute_difference_as_percent_of_the_mean_size": 55.3, "mean_absolute_difference_in_changes_between_members_as_percent_of_their_mean_size": 0.0}, "ωB97M-V against r²SCAN+rVV10": {"on_each_member's_sign": {"agree": 2, "disagree": 0}, "on_each_pair's_order": {"agree": 1, "disagree": 0}, "mean_difference": -0.01, "mean_absolute_difference_as_percent_of_the_mean_size": 2.6, "mean_absolute_difference_in_changes_between_members_as_percent_of_their_mean_size": 0.0}, "RPBE against r²SCAN+rVV10": {"on_each_member's_sign": {"agree": 0, "disagree": 2}, "on_each_pair's_order": {"agree": 1, "disagree": 0}, "mean_difference": -0.665, "mean_absolute_difference_as_percent_of_the_mean_size": 175.0, "mean_absolute_difference_in_changes_between_members_as_percent_of_their_mean_size": 6.2}}}]}